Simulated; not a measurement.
{"formula": "KLiMoCl6", "space_group": "Cc", "property": "magnetic ground state among collinear orders", "method": {"name": "r²SCAN+U+rVV10 (U = 2.7 eV on Mo)", "program": "dft", "known_error": "On oxides and halides with a U in our tests, it told rightly whether a magnet has a net moment or is an antiferromagnet in 158 of 184, missed measured ordered moments by 0.3 μB on average, and gave an order to 10 of 11 that really have none. Its competing phases and elements may have used any of our builds. Put on one zero, their energies agreed within 0.13 meV per atom in nine of ten, but about one magnetic run in fifty ended in another state."}, "notes": ["The moments are spins alone, and a site's is that within a sphere whose radius is about 0.4 of its atom's shortest bond. That holds only a third to three quarters of a 4d or 5d ion's spin.", "With a U, an order of the d orbitals can distort a crystal far more than it really does."], "caution": "Some of these results are doubtful; see the notes after them.", "structure": {"cell": {"a": 6.374, "b": 11.173, "c": 13.4, "beta": 90.65}, "sites": [["K", "4a", 0, 0.0018, 0], ["Li", "4a", 0.0097, 0.3383, 0.7495], ["Mo", "4a", 0.4988, 0.1668, 0.7497], ["Cl", "4a", 0.1338, 0.4929, 0.1448], ["Cl", "4a", 0.1742, 0.1878, 0.1476], ["Cl", "4a", 0.199, 0.1827, 0.6449], ["Cl", "4a", 0.3101, 0.3176, 0.3519], ["Cl", "4a", 0.3293, 0.3151, 0.8544], ["Cl", "4a", 0.3734, 0.012, 0.8536]], "relaxed_in": "r²SCAN+U+rVV10 (U = 2.7 eV on Mo)", "starting_structure": "a calculated one from the Alexandria database"}, "values": {"magnetic_order": "ferromagnetic", "kind_of_order_is_decided_in_this_method": false, "net_moment_μB_per_formula_unit": 2.0, "magnetisation_T": 0.098, "site_moments_μB": {"Mo": 1.44}, "list_of_orders": [{"order": "parallel spins", "energy_meV_per_magnetic_atom": 0}, {"order": "spins opposed in none of the Mo–Mo pairs at 6.37 Å, none at 6.43 Å and half at 7.62 Å", "energy_meV_per_magnetic_atom": 0.1}, {"order": "spins opposed in none of the Mo–Mo pairs at 6.37 Å, none at 6.43 Å and all at 7.62 Å", "energy_meV_per_magnetic_atom": 0.1}, {"order": "spins opposed in none of the Mo–Mo pairs at 6.37 Å, all at 6.43 Å and all at 7.62 Å", "energy_meV_per_magnetic_atom": 0.9}, {"order": "spins opposed in all of the Mo–Mo pairs at 6.37 Å, half at 6.43 Å and half at 7.62 Å", "energy_meV_per_magnetic_atom": 1.1}]}, "ground_state": {"method": "r²SCAN+U+rVV10", "program": "dft", "energy_above_hull_meV_per_atom": 35}, "notes_on_the_results": {"notes": ["By their coarse meshes of k-points, the list's energies can be several meV off.", "The crystal's relaxation began in space group P-31c with 18 atoms in the primitive cell, and didn't keep that symmetry.", "The magnetic order is undecided, since the lowest states are too close to rank with confidence. One of them has opposed spins and no net moment, and the values are for another.", "This is the lowest state found from 12 collinear starts. The list's distances and energies, per Mo, are from rougher runs with fewer k-points, on the structure relaxed from parallel spins. The gap depends on the order: in r²SCAN+U+rVV10 and on the same k-points, another state, with opposed spins and no net moment, has a gap that is 0.06 eV wider. In the rougher runs, an opposed order at +0.9 meV per Mo has a gap in r²SCAN+U+rVV10 that is 0.12 eV wider than parallel spins'. The list leaves out further states, from +0.9 up.", "The electrons with a U may settle in several states, and this is the lowest that a search found in this cell. The orbitals with a U have less symmetry than the starting structure, and the atoms were free to follow. A run that starts from free atoms' orbitals, with high parallel spins, ends instead in a metal. That lies 30 meV per atom above the lowest state that a search of the orbitals finds, with both on a starting guess that a learned potential had relaxed and DFT hadn't.", "The gap in r²SCAN+U+rVV10 may be too narrow, but a U on Mo or W can also open a gap in a crystal that is really a metal."]}}